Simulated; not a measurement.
{"formula": "SrLaMnN4", "space_group": "P2_1/m", "property": "band gap", "method": {"name": "HSE06, without phonons or spin–orbit coupling, but for the values that name the coupling", "program": "dft", "known_error": "In our tests on eight compounds of Cr, Fe, Co or Ni without moments, HSE06's gap was always wider than the measured one, by 0.5 to 2.3 eV, about as much as it lay above plain r²SCAN's."}, "notes": ["HSE06's band edges were sought on its k-mesh, at points where the ground state's bands lie at or near their edges, and where its own levels pointed to a narrower gap. So a place that symmetry doesn't fix is usually taken from those bands, and is only rough.", "Coordinates of k are in the reciprocal axes of the conventional cell."], "structure": {"cell": {"a": 5.777, "b": 5.438, "c": 7.274, "beta": 106.37}, "sites": [["Sr", "2e", 0.2195, 0.25, 0.4404], ["La", "2e", 0.2683, 0.25, 0.9588], ["Mn", "2e", 0.7169, 0.25, 0.7927], ["N", "2e", 0.8702, 0.25, 0.0278], ["N", "2e", 0.9188, 0.25, 0.6643], ["N", "4f", 0.4627, 0.5048, 0.2504]], "relaxed_in": "r²SCAN", "starting_structure": "a calculated one from the Alexandria database"}, "values": {"band_gap_eV": 2.11, "gap_type": "indirect", "valence_top_at": "near k = (0.35, 0, 0.25)", "conduction_bottom_at": "near k = (0.2, 0, 0)", "least_direct_gap_eV": 2.15, "least_direct_gap_at": "near k = (0.22, 0, 0.01)", "band_gap_with_spin_orbit_eV": 2.11}, "ground_state": {"method": "r²SCAN", "program": "dft", "energy_above_hull_meV_per_atom": 71, "band_gap_eV": 1.4, "magnetic_order": "none"}, "notes_on_the_results": {"notes": ["Spin–orbit coupling doesn't change the gap in r²SCAN on this structure, and so is taken not to change HSE06's."]}, "run_times": {"this_property": ["HSE06 single point with band energies (14 atoms, 80 k-points, bands at 10 k-points): 41 s on 16 vCPUs (AMD EPYC).", "r²SCAN+SOC single point with band energies (14 atoms, 48 k-points, with a search for the band edges over many further k-points): 16 s on 16 vCPUs (AMD EPYC).", "Together these used 15 vCPU-minutes.", "Of these, the runs added for a study of the band edges with spin–orbit coupling (methods run: r²SCAN+SOC) used 4.3 vCPU-minutes.", "A calculation may also rest on runs that weren't added for it."]}}